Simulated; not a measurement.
{"formula": "AuZrTe2", "space_group": "Amm2", "property": "Bader charges", "method": {"name": "r²SCAN+rVV10, with Bader's analysis of the density", "program": "our DFT code", "known_error": "In our tests on over 100 crystals, our DFT code's and VASP's mean charges of an element differed by 0.01 e in the median, and by about 0.3 e at most, in perchlorates, where our DFT code's match a calculation with all the electrons."}, "notes": ["Sites are numbered by element in the order of the structure's list, and are given only where an element's atoms differ by 0.05 e or more.", "A Bader charge is not an oxidation state: in a salt it's usually smaller, and in an alloy it also counts how the atoms share the space.", "Our own script averages the atoms' charges, and gives any maximum of the density on a bond between two like atoms of a non-metal or metalloid to those atoms.", "Electrons between the atoms, as in an electride, count as an atom's unless the density has a maximum there.", "The values leave out spin–orbit coupling."], "structure": {"cell": {"a": 4.083, "b": 3.96, "c": 12.057}, "sites": [["Au", "2a", 0, 0, 0], ["Zr", "2b", 0.5, 0, 0.1693], ["Te", "2a", 0, 0, 0.76], ["Te", "2b", 0.5, 0, 0.4848]], "relaxed_in": "r²SCAN+rVV10", "starting_structure": "a calculated one from the Alexandria database"}, "values": {"mean_charges_e": {"Au": -0.6, "Zr": 1.71, "Te": -0.56}, "charges_of_unlike_sites_e": {"Te1": -0.87, "Te2": -0.24}, "mean_basin_volumes_Å3": {"Au": 22.1, "Zr": 15.2, "Te": 30.1}}, "ground_state": {"method": "r²SCAN+rVV10", "program": "our DFT code", "energy_above_hull_meV_per_atom": 88, "magnetic_order": "none"}, "run_times": {"this_property": ["Our DFT code, r²SCAN+rVV10 single point with Bader charges (4 atoms, 2,112 k-points): 15 s on 16 vCPUs (AMD EPYC)."]}}